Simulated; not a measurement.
{"formula": "TiNi9Zn2", "space_group": "P4/mmm", "property": "Bader charges", "method": {"name": "r²SCAN, with Bader's analysis of the density", "program": "our DFT code", "known_error": "In our tests on over 100 crystals, our DFT code's and VASP's mean charges of an element differed by 0.01 e in the median, and by about 0.3 e at most, in perchlorates, where our DFT code's match a calculation with all the electrons."}, "notes": ["Sites are numbered by element in the order of the structure's list, and are given only where an element's atoms differ by 0.05 e or more.", "A Bader charge is not an oxidation state: in a salt it's usually smaller, and in an alloy it also counts how the atoms share the space.", "Our own script averages the atoms' charges, and gives any maximum of the density on a bond between two like atoms of a non-metal or metalloid to those atoms.", "Electrons between the atoms, as in an electride, count as an atom's unless the density has a maximum there.", "The remaining notes are on the crystal's structure and ground state.", "r²SCAN can give a metal moments that are too large, or that the real one lacks, and can choose the wrong order."], "caution": "The crystal's structure or ground state is in some doubt; see the notes after the results.", "structure": {"cell": {"a": 3.551, "c": 10.6}, "sites": [["Ti", "1a", 0, 0, 0], ["Ni", "1c", 0.5, 0.5, 0], ["Ni", "2e", 0, 0.5, 0.5], ["Ni", "2h", 0.5, 0.5, 0.3337], ["Ni", "4i", 0, 0.5, 0.1685], ["Zn", "2g", 0, 0, 0.3357]], "relaxed_in": "r²SCAN", "starting_structure": "a calculated one from the Alexandria database"}, "values": {"mean_charges_e": {"Ti": 1.45, "Ni": -0.23, "Zn": 0.31}, "charges_of_unlike_sites_e": {"Ni1": -0.46, "Ni2": -0.1, "Ni3": -0.1, "Ni4": -0.3}, "mean_basin_volumes_Å3": {"Ti": 8.7, "Ni": 11.6, "Zn": 10.5}}, "ground_state": {"method": "r²SCAN", "program": "our DFT code", "energy_above_hull_meV_per_atom": 6, "magnetic_order": "ferromagnetic", "kind_of_order_is_decided_in_this_method": false}, "notes_on_the_results": {"notes": ["The remaining notes are on the crystal's structure and ground state.", "The magnetic order is undecided, since the lowest states are too close to rank with confidence."]}, "run_times": {"this_property": ["Our DFT code, r²SCAN single point with Bader charges (12 atoms, 784 k-points, spin-polarised): 50 s on 16 vCPUs (AMD EPYC)."]}}